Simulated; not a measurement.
{"formula": "Sn4I7Br", "space_group": "P3m1", "property": "relaxed structure and formation energy", "method": {"name": "r²SCAN+rVV10", "program": "our DFT code", "known_error": "On layered crystals in our tests, it missed measured formation enthalpies by 0.08 eV per atom and volumes by 1.9% on average. Its competing phases and elements may have used any of our builds. Put on one zero, their energies agreed within 0.13 meV per atom in nine of ten, but about one magnetic run in fifty ended in another state."}, "notes": ["A learned potential took the relaxation's first steps, and DFT finished it. No distortion of lower symmetry was looked for, except any that an order of spins or orbitals brings, so the crystal may be unstable against one.", "The values with spin–orbit coupling rest on a further run, with no atom moved. All the others leave it out. In our tests on six compounds, our DFT code and VASP differed by 0.01 eV per atom on average in the coupling's effect on the formation energy.", "The hull is built from a list of measured and predicted phases of these elements, in the same method. Most of those were relaxed by a learned potential and then loosely by DFT, which in a few left the potential's cell as it was.", "A label such as Sn1 counts that element's sites, in the structure's order.", "Our list of phases has no other structure of this formula, so none was compared.", "The gap of a halide in r²SCAN+rVV10 is typically 25 to 35% too narrow, by our tests.", "With spin–orbit coupling a gap in r²SCAN+rVV10 is usually too narrow, so it needn't be nearer the real one than the gap without."], "values": {"formation_energy_eV_per_atom": -0.554, "energy_above_hull_meV_per_atom": 10, "cohesive_energy_eV_per_atom": 2.68, "band_gap_eV": 1.81, "gap_is_direct": true, "least_direct_gap_eV": 1.81, "density_g_per_cm3": 5.03, "volume_Å3_per_atom": 39.74, "magnetic_order": "none", "formation_energy_with_spin_orbit_eV_per_atom": -0.535, "band_gap_with_spin_orbit_eV": 1.64, "least_direct_gap_with_spin_orbit_eV": 1.64, "dimensions_of_bonding": 2, "is_polar": true, "nearest_neighbours_Å": {"Sn–Br": 3.01, "Sn–I": 3.18}, "neighbours": {"Sn1, Sn3 and Sn4": "6 I at 3.18 Å [SnI₆ octahedron]", "Sn2": "3 Br at 3.01 Å and 3 I at 3.19 Å [SnBr₃I₃ octahedron, angles 88 to 96°]", "I1, I2, I3, I4, I5, I6 and I7": "3 Sn at 3.18 to 3.19 Å", "Br": "3 Sn at 3.01 Å"}, "lowest_mixture_of_other_formulas": [{"formula": "SnI2", "space_group": "P3m1", "share_of_atoms": 0.75, "formation_energy_eV_per_atom": -0.523, "structure_is_by_analogy": true}, {"formula": "SnIBr", "space_group": "Pnma", "share_of_atoms": 0.25, "formation_energy_eV_per_atom": -0.689, "structure_is_from": "the Materials Project"}], "energy_above_that_mixture_meV_per_atom": 10}, "structure": {"cell": {"a": 4.456, "c": 27.732}, "sites": [["Sn", "1a", 0, 0, 0], ["Sn", "1a", 0, 0, 0.2549], ["Sn", "1b", "1/3", "2/3", 0.4909], ["Sn", "1b", "1/3", "2/3", 0.7452], ["I", "1a", 0, 0, 0.5585], ["I", "1a", 0, 0, 0.8128], ["I", "1b", "1/3", "2/3", 0.0676], ["I", "1c", "2/3", "1/3", 0.187], ["I", "1c", "2/3", "1/3", 0.4236], ["I", "1c", "2/3", "1/3", 0.6778], ["I", "1c", "2/3", "1/3", 0.9326], ["Br", "1b", "1/3", "2/3", 0.3112]], "relaxed_in": "r²SCAN+rVV10", "before_relaxation": {"source": "a guess, made by putting other elements into another crystal's structure, and relaxing or resizing it with learned potentials", "space_group": "P3m1", "cell": {"a": 4.513, "c": 29.104}, "sites": [["Sn", "1a", 0, 0, 0], ["Sn", "1a", 0, 0, 0.2532], ["Sn", "1b", "1/3", "2/3", 0.4923], ["Sn", "1b", "1/3", "2/3", 0.7449], ["I", "1a", 0, 0, 0.556], ["I", "1a", 0, 0, 0.8085], ["I", "1b", "1/3", "2/3", 0.0639], ["I", "1c", "2/3", "1/3", 0.1892], ["I", "1c", "2/3", "1/3", 0.4285], ["I", "1c", "2/3", "1/3", 0.6812], ["I", "1c", "2/3", "1/3", 0.9365], ["Br", "1b", "1/3", "2/3", 0.3061]]}}, "notes_on_the_results": {"notes": ["Through their 6 I, Sn1, Sn3 and Sn4 each share edges with 6 Sn. Through its 3 I and 3 Br, Sn2 shares edges with 6 Sn.", "The strongest bonds, judged by their lengths, form layers, and the shortest contact between those is I–Br at 4.04 Å.", "The formation energy is relative to grey Sn, solid I₂ and solid Br₂.", "No moments survive from a start with parallel spins.", "The band gap is direct, at Γ."]}, "run_times": {"relaxation_and_ground_state": ["The learned potential PET-MAD, first guess at the structure, which DFT may not use (12 atoms): 14 s on 4 vCPUs (AMD EPYC).", "Our DFT code, r²SCAN+rVV10 single point, 2 runs (12 atoms, 25 k-points): 20 s and 41 s (spin-polarised) on 4 vCPUs (Intel Xeon).", "Our DFT code, r²SCAN+rVV10 relaxation (12 atoms, 25 k-points, 7 steps): 51 s on 4 vCPUs (Intel Xeon).", "Our DFT code, r²SCAN+rVV10 relaxation (12 atoms, 144 k-points, 2 steps): 7 s on 16 vCPUs (AMD EPYC).", "Our DFT code, r²SCAN+rVV10 single point with band energies (12 atoms, 25 k-points, bands at 26 k-points): 6 s on 16 vCPUs (AMD EPYC).", "Our DFT code, r²SCAN+rVV10 single point with band energies (12 atoms, 25 k-points, bands at 6 k-points): 27 s on 4 vCPUs (Intel Xeon).", "Our DFT code, r²SCAN+rVV10+SOC single point with band energies, 2 runs (12 atoms, 25 k-points): 9 s (with a search for the band edges over many further k-points) and 30 s (bands at 8 k-points) on 16 vCPUs.", "Together these used 24 vCPU-minutes."]}}